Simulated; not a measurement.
{"formula": "Cs2Ba2US6", "space_group": "C2/m", "property": "band gap", "method": {"name": "HSE06, without phonons or spin–orbit coupling, but for the values that name the coupling", "program": "dft", "known_error": "In our three tests on gaps that end in an empty f level, HSE06 without spin–orbit coupling lay 0 to 1.1 eV above the measured optical gap."}, "notes": ["The change that spin–orbit coupling makes to the gap is from HSE06 made self-consistent with it.", "Coordinates of k are in the reciprocal axes of the conventional cell."], "structure": {"cell": {"a": 7.724, "b": 12.888, "c": 8.351, "beta": 108.25}, "sites": [["Cs", "4g", 0, 0.1796, 0], ["Ba", "4h", 0, 0.3373, 0.5], ["U", "2c", 0, 0, 0.5], ["S", "4i", 0.2059, 0, 0.3111], ["S", "8j", 0.2026, 0.1416, 0.6843]], "relaxed_in": "r²SCAN+rVV10", "starting_structure": "a calculated one from the Alexandria database"}, "values": {"band_gap_eV": 2.43, "gap_type": "direct", "valence_top_at": "zone-boundary point k = (0, 1, 0)", "conduction_bottom_at": "zone-boundary point k = (0, 1, 0)", "least_direct_gap_eV": 2.43, "band_gap_with_spin_orbit_eV": 2.2, "least_direct_gap_with_spin_orbit_eV": 2.2}, "ground_state": {"method": "r²SCAN+rVV10", "program": "dft", "energy_above_hull_meV_per_atom": 59, "band_gap_eV": 1.27, "band_gap_with_spin_orbit_eV": 1.1, "magnetic_order": "none"}, "notes_on_the_results": {"notes": ["The conduction bands are as low at the zone-boundary point k = (0, 1, 0.5), to within 0.01 eV."]}, "run_times": {"this_property": ["HSE06 single point with band energies, 2 runs (11 atoms): 85 s (12 k-points, bands at 2 k-points) and 6.3 min (45 k-points, bands at 5 k-points) on 16 vCPUs (AMD EPYC).", "HSE06+SOC single point with band energies (11 atoms, 12 k-points, bands at 2 k-points): 10 min on 16 vCPUs (AMD EPYC).", "Together these used 4.8 vCPU-hours."]}}